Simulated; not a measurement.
{"series": "Planar faults in L1₂ Cu3Pd", "what_changes": "the fault or slip", "about": "These values are gathered from the members' own records, and the series may have further members that aren't given here. A pair of members is compared in the methods that have both. The methods disagree on it if two put it in opposite orders, each by more than any stated margin, and it's otherwise too close to tell if one is within that margin. Signs are counted likewise. A percentage is null where the mean size is within the margin. Agreement between methods doesn't show that they're right.", "quantities": [{"quantity": "the fault's energy, in mJ/m²", "methods_and_checks": [{"for": ["antiphase boundary on (0 0 1), with a shift of 1/2[1 1 0]", "antiphase boundary on (1 1 1), with a shift of 1/2[1 -1 0]", "complex stacking fault on (1 1 1), with a shift of 1/6[1 1 -2]", "superlattice extrinsic stacking fault on (1 1 1), with a shift of 1/3[-1 -1 2] on each of two neighbouring planes", "superlattice intrinsic stacking fault on (1 1 1), with a shift of 1/3[-1 -1 2]"], "about": "r²SCAN relaxed a member in the DFT code, with plane waves and PAW, and any other functional is a single point on that structure, scaled to its own volume but for HSE06 and TASK. This method missed its check against measurements. On 15 faults in eight ordered metals the median error was 41% (57 mJ/m²), 13 were too high, seven of them twofold or more, and only 52 of 75 pairs were in the right order."}, {"for": ["coherent twin boundary on (1 1 1)"], "about": "r²SCAN relaxed a member in the DFT code, with plane waves and PAW, and any other functional is a single point on that structure, scaled to its own volume but for HSE06 and TASK. Boundaries of this sort haven't been checked against measurements."}], "members": [{"member": "antiphase boundary on (0 0 1), with a shift of 1/2[1 1 0]", "r2SCAN": -42.3, "PBEsol": -39.2, "RPBE": -34.7, "LDA": -43.0}, {"member": "antiphase boundary on (1 1 1), with a shift of 1/2[1 -1 0]", "r2SCAN": 26.0, "PBEsol": 25.9, "RPBE": 25.3, "LDA": 25.7}, {"member": "coherent twin boundary on (1 1 1)", "r2SCAN": -15.3, "PBEsol": -8.7, "RPBE": -8.0, "LDA": -12.0}, {"member": "complex stacking fault on (1 1 1), with a shift of 1/6[1 1 -2]", "r2SCAN": 116.0, "PBEsol": 116.0, "RPBE": 96.4, "LDA": 124.0}, {"member": "superlattice extrinsic stacking fault on (1 1 1), with a shift of 1/3[-1 -1 2] on each of two neighbouring planes", "r2SCAN": 10.8, "PBEsol": 20.7, "RPBE": 17.5, "LDA": 18.3}, {"member": "superlattice intrinsic stacking fault on (1 1 1), with a shift of 1/3[-1 -1 2]", "r2SCAN": -31.4, "PBEsol": -18.7, "RPBE": -20.7, "LDA": -24.0}], "agreement": {"margin": 2.0, "all methods": {"on_each_member's_sign": {"agree": 6, "disagree": 0}, "on_each_pair's_order": {"agree": 15, "disagree": 0}}, "PBEsol against r2SCAN": {"on_each_member's_sign": {"agree": 6, "disagree": 0}, "on_each_pair's_order": {"agree": 15, "disagree": 0}, "mean_difference": 5.37, "mean_absolute_difference_as_percent_of_the_mean_size": 13.4, "mean_absolute_difference_in_changes_between_members_as_percent_of_their_mean_size": 9.8}, "RPBE against r2SCAN": {"on_each_member's_sign": {"agree": 6, "disagree": 0}, "on_each_pair's_order": {"agree": 15, "disagree": 0}, "mean_difference": 2.0, "mean_absolute_difference_as_percent_of_the_mean_size": 21.8, "mean_absolute_difference_in_changes_between_members_as_percent_of_their_mean_size": 17.9}, "LDA against r2SCAN": {"on_each_member's_sign": {"agree": 6, "disagree": 0}, "on_each_pair's_order": {"agree": 15, "disagree": 0}, "mean_difference": 4.2, "mean_absolute_difference_as_percent_of_the_mean_size": 11.2, "mean_absolute_difference_in_changes_between_members_as_percent_of_their_mean_size": 7.2}}}]}